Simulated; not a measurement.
{"formula": "C3H10HgI3N", "space_group": "P2_1/c", "property": "spin–orbit splittings at the band edges", "method": {"name": "r²SCAN with spin–orbit coupling", "program": "dft", "known_error": "In our tests on 11 semiconductors with no atom heavier than tellurium, r²SCAN's split-off energies were typically 5% under the measured ones (in Carrier and Wei, arXiv:cond-mat/0403409), while its gaps are usually too narrow, and its spin splittings have had only one test against measurement (Sakano et al., arXiv:1205.3005)."}, "notes": ["The bands, and so the gap, were made self-consistent with spin–orbit coupling, with no atom moved.", "The crystal has an inversion, which with time reversal keeps every level twofold, so no band's spins are split.", "The remaining notes are on the crystal's structure and ground state.", "The gap in r²SCAN+rVV10 is typically 20 to 30% too narrow, by our tests.", "With spin–orbit coupling a gap in r²SCAN+rVV10 is usually too narrow, so it needn't be nearer the real one than the gap without."], "caution": "The crystal's structure or ground state is in some doubt; see the notes after the results.", "values": {"r²SCAN_gap_without_the_coupling_eV": 2.54, "r²SCAN_gap_with_the_coupling_eV": 2.31, "valence_top_at": "Γ", "conduction_bottom_at": "Γ", "valence_spin_splitting_meV": 0, "valence_spin_splitting_coefficient_α_eV_Å": 0, "conduction_spin_splitting_meV": 0, "conduction_spin_splitting_coefficient_α_eV_Å": 0}, "structure": {"cell": {"a": 8.807, "b": 15.478, "c": 8.609, "beta": 91.05}, "sites": [["N", "4e", 0.2197, 0.0422, 0.2515], ["H", "4e", 0.0584, 0.1039, 0.3915], ["H", "4e", 0.1252, 0.148, 0.1296], ["H", "4e", 0.1406, 0.0021, 0.1989], ["H", "4e", 0.1392, 0.0072, 0.4717], ["H", "4e", 0.2484, 0.1043, 0.4669], ["H", "4e", 0.2901, 0.1021, 0.0447], ["H", "4e", 0.3082, 0.1664, 0.2163], ["H", "4e", 0.3464, 0.5624, 0.8421], ["H", "4e", 0.3975, 0.5285, 0.6519], ["H", "4e", 0.4504, 0.036, 0.3164], ["Hg", "4e", 0.2522, 0.7153, 0.3038], ["C", "4e", 0.1615, 0.0661, 0.407], ["C", "4e", 0.237, 0.1205, 0.1527], ["C", "4e", 0.3645, 0.507, 0.7667], ["I", "4e", 0.0223, 0.6706, 0.7463], ["I", "4e", 0.2056, 0.5401, 0.3292], ["I", "4e", 0.467, 0.7325, 0.0419]], "relaxed_in": "r²SCAN+rVV10", "starting_structure": "a calculated one from the Materials Project"}, "ground_state": {"method": "r²SCAN+rVV10", "program": "dft", "energy_above_hull_meV_per_atom": 64, "magnetic_order": "none"}, "notes_on_the_results": {"notes": ["Without the coupling, neither edge is a threefold level that lies clear of the other bands, so no split-off energy is given.", "The remaining notes are on the crystal's structure and ground state.", "The ground state's band edges weren't searched for again with spin–orbit coupling, so its gap with that may be too wide."]}, "run_times": {"this_property": ["r²SCAN single point, 2 runs (72 atoms): 10 s (8 k-points) and 35 s (36 k-points) on 16 vCPUs.", "r²SCAN single point with band energies, 2 runs (72 atoms, 8 k-points): 9 s (bands at 5 k-points) and 48 s (bands at 34 k-points) on 16 vCPUs.", "r²SCAN+SOC single point with band energies (72 atoms, 8 k-points, with a search for the band edges over many further k-points): 36 s on 16 vCPUs (AMD EPYC).", "Together these used 37 vCPU-minutes."]}}